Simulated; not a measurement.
{"material": "amorphous SiO₂/largely crystalline HfO₂ with an oxide layer of 75% Ge and 25% Al", "family": "dipole layers between amorphous silica and largely crystalline hafnia", "design": {"dopant": "Ge", "codopant": "Al", "share": 25}, "added_cations_1e14_per_cm2": {"Al": 1.81, "Ge": 5.44}, "method": "Learned potentials made this structure. NEP89 quenched the two films, and PET-MAD relaxed them, and then, with every mass set to 25 u, melted the middle of the stack at 5000 K, held it at 3200 K for 4.5 ps, cooled it to 1400 K in 9 ps and then to 100 K, and relaxed it. r²SCAN at 500 eV (PAW, Γ point, dipole correction) then relaxed it for up to 12 steps, towards 0.12 eV/Å. Atoms tagged 0 stayed where the potentials put them, and those tagged 2 moved as one body. The undoped stacks' and crystalline oxides' values were calculated beforehand in the DFT code, with the same PAW files. A threshold shift is the vacuum step of a blank, which is the same stack with a layer of HfO₂, less this stack's.", "check_against_measurements": "This method missed its check: for six elements, differences between mean shifts were 0.32 V off, where 0.25 was allowed and predicting no change gives 0.44. That supports a large change's direction, and not its size. The other quantities are unchecked. Measured with Al alone, in other stacks: +40 mV for each 10¹⁴/cm² (Suarez-Segovia et al., IEEE Electron Device Letters), and +0.12 V for 0.56 nm of its oxide (Zheng et al., IEEE Transactions on Electron Devices, 2022). No measured shift was compared for Ge.", "limits": "There is no silicon channel, gate metal or fixed charge, and the layer was put at the interface by hand. The potentials have no explicit long-range electrostatics. PET-MAD's energies favour large dipoles more than r²SCAN's do, so it probably exaggerates differences between layers. The slab's free faces can set its gap. The melt's height is fixed by an assumed volume for each oxide, which the added thickness mostly repeats.", "note": "This is one small glass. Its step scatters from glass to glass by 0.6 to 1.2 V, depending on the layer, so only the mean of many is a prediction. A state's shares are as the DFT code divides it among the atoms, and another division would give other shares.", "zero_of_the_shifts": "The blank only adds HfO₂ to HfO₂, which should shift nothing, yet its vacuum step lies 0.26 ± 0.05 V from that of the stack with no layer, for an unknown cause. So the zero of these shifts is unsure by about that much, and those from the blank were mostly more negative than the measured ones.", "threshold_shift_of_all_cells_V": {"mean": 0.017, "standard_error": 0.077, "cells": 126, "mean_from_the_stack_with_no_layer": 0.277}, "r2SCAN": {"vacuum_step_hafnia_less_silica_eV": -1.889, "slab_gap_eV": 3.89, "highest_filled_state_shares": {"O": 0.95, "Si": 0.0, "Hf": 0.05, "Ge": 0.0, "Al": 0.0}, "lowest_empty_state_shares": {"O": 0.54, "Si": 0.01, "Hf": 0.13, "Ge": 0.32, "Al": 0.0}, "threshold_shift_V": -0.038, "largest_force_left_eV_per_angstrom": 0.117, "dopants": {"Al": {"effective_coordination_number": 3.71, "oxygen_bond_angstrom": 1.749, "share_of_its_oxygens_on_Si": 0.88, "share_of_its_oxygens_on_Hf": 0.38}, "Ge": {"effective_coordination_number": 4.12, "oxygen_bond_angstrom": 1.77, "share_of_its_oxygens_on_Si": 0.36, "share_of_its_oxygens_on_Hf": 0.5}}, "Si_O_Si_bridges": 40, "oxygens_on_one_Si": 16, "O_O_bonds": 0}, "structure_from_the_learned_potentials": {"cell_angstrom": [10.5, 10.5, 29.0], "elements": "O O O O Si O O Si Si Si O O Si O O O O Si Si O O O O O Si Si O Si O O O O O Si Si Si O Si Si Si Si O O O O O O Si O O O O O O O O O O Si Si Si O O Si O O Si O O O Si O O O O O Hf O O Hf O O O O Hf O O O O O O O Hf O Hf O Hf O O Hf O O Hf Hf Hf Hf O Hf Hf O O Hf O O Hf O O O O O O Hf Hf O Hf O O O O O Hf Hf Hf O O Hf O Hf O O Hf O O O Ge O O O O O O O Al Ge O Ge O O O Ge O Al Ge O Ge O O", "tags": "10110100000110001001000101100101011111111000110110010101111011101001000121111222212212211111221112221112111221121212212121112112121222221221122211111111111111111111111", "positions_angstrom": [[1.533, 8.388, 9.852], [8.428, 9.501, 7.402], [1.124, 2.434, 9.708], [1.18, 6.076, 13.164], [6.46, 1.243, 5.925], [4.033, 2.503, 14.172], [7.334, 5.438, 5.642], [0.918, 10.482, 6.439], [5.293, 10.36, 8.17], [8.407, 6.592, 6.1], [3.147, 2.494, 6.008], [7.53, 5.204, 14.04], [5.067, 2.634, 15.426], [2.041, 4.934, 5.978], [6.105, 4.55, 7.892], [6.341, 0.931, 7.518], [5.182, 10.268, 9.834], [0.314, 2.493, 8.252], [7.405, 8.448, 8.097], [4.953, 1.159, 16.25], [0.814, 1.424, 7.162], [8.409, 8.034, 5.27], [5.873, 8.886, 7.708], [4.827, 5.286, 10.027], [0.693, 5.272, 6.846], [6.021, 8.966, 10.633], [2.876, 2.523, 11.717], [3.574, 0.929, 6.053], [9.287, 2.164, 8.645], [5.189, 2.684, 9.523], [3.861, 0.274, 7.529], [3.356, 0.274, 12.929], [2.281, 0.068, 5.541], [0.282, 9.22, 9.124], [2.861, 9.557, 13.829], [0.292, 5.388, 12.004], [8.195, 2.39, 18.114], [0.755, 6.979, 9.418], [8.899, 1.197, 9.883], [7.855, 6.262, 12.866], [7.435, 9.362, 13.397], [7.872, 6.982, 7.593], [10.147, 10.115, 5.491], [5.003, 0.852, 5.255], [6.47, 9.509, 12.068], [9.871, 7.839, 9.128], [0.218, 3.897, 7.511], [3.928, 1.779, 12.719], [0.668, 1.277, 12.301], [9.927, 5.966, 6.075], [1.153, 6.205, 8.074], [6.644, 6.14, 11.789], [7.592, 0.254, 5.265], [8.681, 10.413, 13.232], [3.555, 4.084, 8.019], [7.379, 0.769, 9.908], [4.936, 7.786, 10.757], [5.392, 1.699, 12.087], [1.292, 2.495, 11.36], [6.264, 4.364, 6.26], [5.115, 6.246, 11.268], [9.993, 10.449, 9.8], [0.791, 5.904, 10.569], [4.898, 4.13, 8.932], [8.967, 2.059, 11.261], [6.743, 2.852, 5.81], [3.355, 4.049, 6.393], [0.572, 3.816, 11.952], [0.94, 9.397, 7.643], [4.732, 4.597, 5.705], [8.635, 9.6, 5.792], [7.287, 8.515, 9.724], [4.577, 9.61, 21.929], [8.403, 9.646, 18.051], [2.7, 10.188, 17.896], [5.873, 4.433, 19.757], [9.149, 4.426, 18.123], [7.346, 0.864, 23.689], [2.048, 9.608, 21.723], [0.806, 2.61, 23.312], [7.346, 7.866, 23.701], [0.63, 4.336, 20.25], [7.346, 4.359, 23.695], [4.903, 4.364, 23.738], [4.316, 0.863, 18.349], [4.902, 7.858, 23.74], [4.582, 2.612, 21.924], [8.436, 7.898, 20.096], [8.428, 0.824, 20.095], [8.314, 4.34, 19.996], [3.162, 4.291, 20.011], [2.699, 2.492, 17.857], [6.051, 2.611, 23.318], [9.824, 9.61, 21.932], [4.365, 4.391, 18.237], [1.289, 4.099, 15.755], [6.913, 2.574, 19.658], [4.904, 0.863, 23.74], [7.297, 6.119, 21.74], [6.05, 9.61, 23.321], [7.961, 7.807, 13.378], [3.262, 8.015, 19.892], [9.609, 0.856, 18.202], [0.801, 6.111, 23.314], [1.65, 2.694, 19.733], [1.728, 9.624, 19.588], [0.202, 3.026, 18.182], [3.463, 7.861, 22.209], [6.046, 6.112, 23.321], [8.064, 6.295, 18.084], [0.654, 7.824, 19.84], [8.71, 7.862, 22.222], [0.354, 9.343, 17.864], [7.296, 9.612, 21.736], [6.836, 6.182, 19.648], [4.58, 6.113, 21.921], [10.158, 4.364, 23.742], [3.749, 9.427, 15.226], [2.099, 7.864, 23.687], [5.858, 0.669, 19.721], [9.826, 6.114, 21.928], [1.588, 5.919, 19.653], [7.139, 9.65, 19.632], [3.136, 0.91, 20.079], [3.466, 4.362, 22.206], [4.64, 3.902, 16.307], [5.28, 2.596, 18.422], [2.053, 2.613, 21.723], [5.871, 8.047, 19.723], [2.099, 4.358, 23.68], [1.838, 8.986, 16.404], [3.468, 0.861, 22.206], [8.714, 4.363, 22.221], [10.159, 0.862, 23.741], [9.829, 2.614, 21.928], [0.804, 9.608, 23.313], [0.571, 0.858, 19.619], [8.716, 0.862, 22.218], [2.099, 0.859, 23.677], [0.021, 5.92, 18.308], [9.621, 7.754, 18.458], [2.05, 6.117, 21.727], [10.157, 7.859, 23.745], [7.301, 2.617, 21.734], [1.907, 5.754, 16.204], [0.868, 7.17, 16.179], [6.585, 9.641, 14.735], [3.182, 7.758, 17.264], [5.176, 6.279, 18.24], [3.07, 8.205, 12.969], [6.61, 2.702, 14.942], [0.391, 1.178, 16.491], [5.309, 9.936, 15.842], [8.026, 3.698, 14.773], [2.508, 5.336, 17.835], [1.249, 2.668, 16.75], [8.773, 4.223, 16.232], [3.168, 6.076, 15.03], [4.052, 5.774, 12.392], [4.458, 7.92, 18.468], [9.248, 5.796, 12.184], [5.904, 1.477, 10.48], [9.474, 1.42, 12.812], [9.223, 2.686, 13.981], [2.848, 6.533, 13.38], [1.416, 9.595, 14.538], [5.307, 9.465, 17.653]]}, "structure_after_r2SCAN": {"cell_angstrom": [10.5, 10.5, 29.0], "elements": "O O O O Si O O Si Si Si O O Si O O O O Si Si O O O O O Si Si O Si O O O O O Si Si Si O Si Si Si Si O O O O O O Si O O O O O O O O O O Si Si Si O O Si O O Si O O O Si O O O O O Hf O O Hf O O O O Hf O O O O O O O Hf O Hf O Hf O O Hf O O Hf Hf Hf Hf O Hf Hf O O Hf O O Hf O O O O O O Hf Hf O Hf O O O O O Hf Hf Hf O O Hf O Hf O O Hf O O O Ge O O O O O O O Al Ge O Ge O O O Ge O Al Ge O Ge O O", "tags": "10110100000110001001000101100101011111111000110110010101111011101001000121111222212212211111221112221112111221121212212121112112121222221221122211111111111111111111111", "positions_angstrom": [[1.616, 8.416, 9.823], [8.428, 9.501, 7.402], [1.174, 2.42, 9.68], [1.413, 5.959, 13.186], [6.46, 1.243, 5.925], [4.162, 2.519, 14.174], [7.334, 5.438, 5.642], [0.918, 10.482, 6.439], [5.293, 10.36, 8.17], [8.407, 6.592, 6.1], [3.147, 2.494, 6.008], [7.719, 5.106, 13.898], [5.267, 2.648, 15.372], [2.041, 4.934, 5.978], [6.105, 4.55, 7.892], [6.341, 0.931, 7.518], [5.213, 10.261, 9.842], [0.314, 2.493, 8.252], [7.405, 8.448, 8.097], [5.181, 1.183, 16.208], [0.814, 1.424, 7.162], [8.409, 8.034, 5.27], [5.873, 8.886, 7.708], [4.833, 5.261, 10.064], [0.693, 5.272, 6.846], [6.083, 8.978, 10.638], [2.964, 2.54, 11.712], [3.574, 0.929, 6.053], [9.287, 2.164, 8.645], [5.194, 2.678, 9.507], [3.861, 0.274, 7.529], [3.472, 0.294, 12.912], [2.281, 0.068, 5.541], [0.322, 9.209, 9.136], [3.018, 9.554, 13.798], [0.494, 5.377, 11.988], [8.534, 2.41, 18.084], [0.856, 6.988, 9.436], [8.932, 1.182, 9.88], [8.022, 6.21, 12.764], [7.587, 9.312, 13.343], [7.872, 6.982, 7.593], [10.147, 10.115, 5.491], [5.003, 0.852, 5.255], [6.57, 9.518, 12.064], [9.936, 7.811, 9.206], [0.218, 3.897, 7.511], [4.028, 1.806, 12.711], [0.791, 1.234, 12.239], [9.927, 5.966, 6.075], [1.153, 6.205, 8.074], [6.841, 6.064, 11.655], [7.592, 0.254, 5.265], [8.876, 10.302, 13.154], [3.555, 4.084, 8.019], [7.408, 0.776, 9.899], [5.054, 7.754, 10.79], [5.489, 1.731, 12.074], [1.386, 2.475, 11.322], [6.264, 4.364, 6.26], [5.276, 6.211, 11.267], [10.026, 10.44, 9.8], [1.059, 5.93, 10.593], [4.898, 4.13, 8.932], [9.028, 2.017, 11.274], [6.743, 2.852, 5.81], [3.355, 4.049, 6.393], [0.646, 3.788, 11.907], [0.94, 9.397, 7.643], [4.732, 4.597, 5.705], [8.635, 9.6, 5.792], [7.336, 8.531, 9.716], [5.005, 9.648, 21.911], [8.763, 9.694, 18.008], [3.032, 10.293, 17.879], [6.269, 4.487, 19.688], [9.423, 4.426, 18.028], [7.774, 0.901, 23.671], [2.476, 9.646, 21.705], [1.234, 2.648, 23.293], [7.774, 7.904, 23.682], [1.043, 4.327, 20.354], [7.774, 4.397, 23.677], [5.331, 4.402, 23.719], [4.703, 0.897, 18.33], [5.33, 7.896, 23.722], [5.01, 2.65, 21.906], [8.871, 7.908, 20.052], [8.847, 0.863, 20.077], [8.7, 4.361, 19.949], [3.558, 4.33, 19.994], [3.05, 2.583, 17.853], [6.479, 2.649, 23.3], [10.252, 9.647, 21.914], [4.718, 4.431, 18.212], [1.508, 4.232, 15.83], [7.286, 2.609, 19.635], [5.332, 0.9, 23.722], [7.725, 6.157, 21.722], [6.478, 9.648, 23.303], [8.048, 7.743, 13.312], [3.703, 8.138, 19.904], [9.997, 0.874, 18.202], [1.229, 6.149, 23.296], [2.019, 2.71, 19.738], [2.121, 9.665, 19.585], [0.529, 3.073, 18.212], [3.891, 7.898, 22.191], [6.474, 6.149, 23.303], [8.419, 6.323, 18.018], [1.08, 7.836, 19.758], [9.138, 7.9, 22.204], [0.693, 9.46, 17.914], [7.724, 9.65, 21.718], [7.234, 6.243, 19.611], [5.008, 6.15, 21.903], [10.586, 4.402, 23.724], [3.969, 9.441, 15.163], [2.527, 7.902, 23.669], [6.276, 0.675, 19.653], [10.254, 6.152, 21.91], [1.932, 5.901, 19.688], [7.581, 9.669, 19.623], [3.546, 0.954, 20.066], [3.894, 4.4, 22.188], [4.914, 3.929, 16.268], [5.643, 2.636, 18.401], [2.481, 2.651, 21.705], [6.288, 8.098, 19.659], [2.527, 4.395, 23.662], [2.14, 9.095, 16.438], [3.896, 0.899, 22.188], [9.142, 4.4, 22.202], [10.587, 0.9, 23.722], [10.257, 2.652, 21.91], [1.232, 9.646, 23.295], [0.96, 0.899, 19.642], [9.144, 0.9, 22.2], [2.527, 0.896, 23.659], [0.335, 5.84, 18.396], [10.064, 7.732, 18.353], [2.478, 6.155, 21.709], [10.585, 7.897, 23.726], [7.729, 2.654, 21.716], [2.115, 5.875, 16.31], [1.014, 7.278, 16.438], [6.806, 9.63, 14.71], [3.432, 7.843, 17.316], [5.514, 6.334, 18.214], [3.173, 8.212, 12.915], [6.793, 2.667, 14.838], [0.793, 1.244, 16.494], [5.523, 9.956, 15.79], [8.224, 3.646, 14.704], [2.843, 5.398, 17.86], [1.59, 2.762, 16.776], [8.975, 4.228, 16.137], [3.3, 6.304, 15.094], [4.333, 5.797, 12.52], [4.807, 7.973, 18.434], [9.469, 5.854, 12.142], [5.94, 1.487, 10.456], [9.613, 1.346, 12.776], [9.409, 2.554, 14.009], [3.037, 6.548, 13.39], [1.605, 9.581, 14.568], [5.582, 9.486, 17.575]]}, "run_times": ["melt and quench of 2 cells with the learned potential PET-MAD, 64 runs (167 atoms): 1,915 to 5,042 s each on 4 vCPUs (AMD EPYC, Intel Xeon).", "r²SCAN relaxation, 128 runs (167 atoms): 102 to 1,306 s each on 16 vCPUs (AMD EPYC, Intel Xeon).", "HSE06 single point, 4 runs (167 atoms): 376 to 426 s each on 16 vCPUs (AMD EPYC)."]}